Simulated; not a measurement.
{"series": "Ions by the loss of C5Me5 from M(C5Me5), in the gas", "what_changes": "the central atom, M", "about": "These values are gathered from the members' own records, and the series may have further members that aren't given here. A pair of members is compared in the methods that have both. The methods disagree on it if two put it in opposite orders, each by more than any stated margin, and it's otherwise too close to tell if one is within that margin. Signs are counted likewise. A percentage is null where the mean size is within the margin. Agreement between methods doesn't show that they're right.", "quantities": [{"quantity": "the threshold at 0 K of dissociative attachment, with the electron on what is lost, in eV", "methods_and_checks": ["A threshold is the least energy that an electron has to bring for the parts at rest, with no barrier or resonance calculated, and a negative one means that the step gives out energy. Single points in PySCF, in a triple-zeta basis with diffuse functions (quadruple zeta for CCSD(T)), on ωB97X-D3(BJ) structures, with a shared spin–orbit shift and, unless the value is vertical, zero-point energy. A member may never have been made. Each ion has the lowest form that any start reached. Other isomers weren't searched for, and may lie lower. Thresholds of attachment aren't checked against measurements."], "members": [{"member": "e⁻ + Sr(C5Me5) → Sr + C5Me5⁻", "ωB97M-V": 1.19, "PBE0-D3(BJ)": 1.44, "r²SCAN-D4": 1.6, "B2GP-PLYP-D3(BJ)": 1.4}, {"member": "e⁻ + Ti(C5Me5) → Ti + C5Me5⁻", "note": "The methods disagree on the spin of Ti: the quintet is lower in r²SCAN-D4, by up to 0.37 eV. The relaxed Ti is taken as the triplet in every method. The doublet of Ti(C5Me5) lies too close to its quartet to be sure of its spin.", "ωB97M-V": 1.87, "PBE0-D3(BJ)": 2.36, "r²SCAN-D4": 2.67, "B2GP-PLYP-D3(BJ)": 2.0}, {"member": "e⁻ + Rh(C5Me5) → Rh + C5Me5⁻", "note": "The doublet of Rh lies too close to its quartet to be sure of its spin. One determinant may give only part of the spin–orbit lowering of the free Rh, so thresholds that produce it may be too high.", "ωB97M-V": 1.79, "PBE0-D3(BJ)": 1.63, "r²SCAN-D4": 1.75, "B2GP-PLYP-D3(BJ)": 1.79}, {"member": "e⁻ + Ir(C5Me5) → Ir + C5Me5⁻", "note": "The methods disagree on the spin of Ir(C5Me5): the singlet is lower in B2GP-PLYP-D3(BJ), by up to 0.15 eV. The relaxed Ir(C5Me5) is taken as the triplet in every method. The spin–orbit shift, which is only rough for a transition metal's ions, is 0.30 eV for this value.", "ωB97M-V": 1.71, "PBE0-D3(BJ)": 1.81, "r²SCAN-D4": 2.06, "B2GP-PLYP-D3(BJ)": 2.05}, {"member": "e⁻ + Al(C5Me5) → Al + C5Me5⁻", "ωB97M-V": 2.63, "PBE0-D3(BJ)": 2.54, "r²SCAN-D4": 2.5, "B2GP-PLYP-D3(BJ)": 2.53}, {"member": "e⁻ + Ga(C5Me5) → Ga + C5Me5⁻", "ωB97M-V": 2.08, "PBE0-D3(BJ)": 2.1, "r²SCAN-D4": 2.12, "B2GP-PLYP-D3(BJ)": 2.23}, {"member": "e⁻ + In(C5Me5) → In + C5Me5⁻", "ωB97M-V": 1.57, "PBE0-D3(BJ)": 1.56, "r²SCAN-D4": 1.57, "B2GP-PLYP-D3(BJ)": 1.77}], "agreement": {"margin": 0.05, "all methods": {"on_each_member's_sign": {"agree": 7, "disagree": 0}, "on_each_pair's_order": {"agree": 15, "disagree": 3, "too_close_to_tell": 3}}, "PBE0-D3(BJ) against ωB97M-V": {"on_each_member's_sign": {"agree": 7, "disagree": 0}, "on_each_pair's_order": {"agree": 19, "disagree": 2}, "mean_difference": 0.0857, "mean_absolute_difference_as_percent_of_the_mean_size": 8.7, "mean_absolute_difference_in_changes_between_members_as_percent_of_their_mean_size": 49.8}, "r²SCAN-D4 against ωB97M-V": {"on_each_member's_sign": {"agree": 7, "disagree": 0}, "on_each_pair's_order": {"agree": 17, "disagree": 3, "too_close_to_tell": 1}, "mean_difference": 0.204, "mean_absolute_difference_as_percent_of_the_mean_size": 13.8, "mean_absolute_difference_in_changes_between_members_as_percent_of_their_mean_size": 73.5}, "B2GP-PLYP-D3(BJ) against ωB97M-V": {"on_each_member's_sign": {"agree": 7, "disagree": 0}, "on_each_pair's_order": {"agree": 18, "disagree": 1, "too_close_to_tell": 2}, "mean_difference": 0.133, "mean_absolute_difference_as_percent_of_the_mean_size": 8.8, "mean_absolute_difference_in_changes_between_members_as_percent_of_their_mean_size": 32.9}}}, {"quantity": "the threshold at 0 K of dissociative ionisation, in eV", "methods_and_checks": ["A threshold is the least energy that an electron has to bring for the parts at rest, with no barrier or resonance calculated, and a negative one means that the step gives out energy. Single points in PySCF, in a triple-zeta basis with diffuse functions (quadruple zeta for CCSD(T)), on ωB97X-D3(BJ) structures, with a shared spin–orbit shift and, unless the value is vertical, zero-point energy. A member may never have been made. Each ion has the lowest form that any start reached. Other isomers weren't searched for, and may lie lower. The check that follows covers only the members that are marked as within it. On 16 measured thresholds of dissociative ionisation (of halomethanes, three hydrides and three carbonyls), ωB97M-V is off by a mean of 0.25 eV (2.1%), which passes the limit of 3% that was set beforehand, as do its trends."], "members": [{"member": "e⁻ + Sr(C5Me5) → Sr⁺ + C5Me5 + 2 e⁻", "ωB97M-V": 8.22, "PBE0-D3(BJ)": 8.26, "r²SCAN-D4": 8.19, "B2GP-PLYP-D3(BJ)": 8.36}, {"member": "e⁻ + Ti(C5Me5) → Ti⁺ + C5Me5 + 2 e⁻", "note": "The doublet of Ti(C5Me5) lies too close to its quartet to be sure of its spin.", "ωB97M-V": 9.74, "PBE0-D3(BJ)": 9.97, "r²SCAN-D4": 9.94, "B2GP-PLYP-D3(BJ)": 10.13}, {"member": "e⁻ + Rh(C5Me5) → Rh⁺ + C5Me5 + 2 e⁻", "note": "One determinant may give only part of the spin–orbit lowering of the free Rh⁺, so thresholds that produce it may be too high.", "ωB97M-V": 10.16, "PBE0-D3(BJ)": 10.35, "r²SCAN-D4": 10.61, "B2GP-PLYP-D3(BJ)": 10.5}, {"member": "e⁻ + Ir(C5Me5) → Ir⁺ + C5Me5 + 2 e⁻", "note": "The methods disagree on the spin of Ir(C5Me5): the singlet is lower in B2GP-PLYP-D3(BJ), by up to 0.15 eV. The relaxed Ir(C5Me5) is taken as the triplet in every method. The methods disagree on the spin of Ir⁺: the triplet is lower in ωB97M-V, by up to 0.13 eV. The relaxed Ir⁺ is taken as the quintet in every method.", "ωB97M-V": 11.83, "PBE0-D3(BJ)": 11.86, "r²SCAN-D4": 12.05, "B2GP-PLYP-D3(BJ)": 12.18}, {"member": "e⁻ + Al(C5Me5) → Al⁺ + C5Me5 + 2 e⁻", "ωB97M-V": 9.55, "PBE0-D3(BJ)": 9.82, "r²SCAN-D4": 9.81, "B2GP-PLYP-D3(BJ)": 9.73}, {"member": "e⁻ + Ga(C5Me5) → Ga⁺ + C5Me5 + 2 e⁻", "ωB97M-V": 9.25, "PBE0-D3(BJ)": 9.33, "r²SCAN-D4": 9.44, "B2GP-PLYP-D3(BJ)": 9.49}, {"member": "e⁻ + In(C5Me5) → In⁺ + C5Me5 + 2 e⁻", "ωB97M-V": 8.59, "PBE0-D3(BJ)": 8.58, "r²SCAN-D4": 8.64, "B2GP-PLYP-D3(BJ)": 8.82}], "agreement": {"margin": 0.05, "all methods": {"on_each_member's_sign": {"agree": 7, "disagree": 0}, "on_each_pair's_order": {"agree": 21, "disagree": 0}}, "PBE0-D3(BJ) against ωB97M-V": {"on_each_member's_sign": {"agree": 7, "disagree": 0}, "on_each_pair's_order": {"agree": 21, "disagree": 0}, "mean_difference": 0.119, "mean_absolute_difference_as_percent_of_the_mean_size": 1.3, "mean_absolute_difference_in_changes_between_members_as_percent_of_their_mean_size": 9.6}, "r²SCAN-D4 against ωB97M-V": {"on_each_member's_sign": {"agree": 7, "disagree": 0}, "on_each_pair's_order": {"agree": 21, "disagree": 0}, "mean_difference": 0.191, "mean_absolute_difference_as_percent_of_the_mean_size": 2.1, "mean_absolute_difference_in_changes_between_members_as_percent_of_their_mean_size": 13.1}, "B2GP-PLYP-D3(BJ) against ωB97M-V": {"on_each_member's_sign": {"agree": 7, "disagree": 0}, "on_each_pair's_order": {"agree": 21, "disagree": 0}, "mean_difference": 0.267, "mean_absolute_difference_as_percent_of_the_mean_size": 2.8, "mean_absolute_difference_in_changes_between_members_as_percent_of_their_mean_size": 8.3}}}, {"quantity": "the threshold at 0 K of dissociative attachment, with the electron on what remains, in eV", "methods_and_checks": ["A threshold is the least energy that an electron has to bring for the parts at rest, with no barrier or resonance calculated, and a negative one means that the step gives out energy. Single points in PySCF, in a triple-zeta basis with diffuse functions (quadruple zeta for CCSD(T)), on ωB97X-D3(BJ) structures, with a shared spin–orbit shift and, unless the value is vertical, zero-point energy. A member may never have been made. Each ion has the lowest form that any start reached. Other isomers weren't searched for, and may lie lower. Thresholds of attachment aren't checked against measurements."], "members": [{"member": "e⁻ + Ti(C5Me5) → Ti⁻ + C5Me5", "note": "The doublet of Ti(C5Me5) lies too close to its quartet to be sure of its spin.", "ωB97M-V": 3.08, "PBE0-D3(BJ)": 3.17, "r²SCAN-D4": 3.0, "B2GP-PLYP-D3(BJ)": 3.43}, {"member": "e⁻ + Rh(C5Me5) → Rh⁻ + C5Me5", "note": "One determinant may give only part of the spin–orbit lowering of the free Rh⁻, so thresholds that produce it may be too high.", "ωB97M-V": 2.05, "PBE0-D3(BJ)": 1.91, "r²SCAN-D4": 1.89, "B2GP-PLYP-D3(BJ)": 2.13}, {"member": "e⁻ + Ir(C5Me5) → Ir⁻ + C5Me5", "note": "The methods disagree on the spin of Ir(C5Me5): the singlet is lower in B2GP-PLYP-D3(BJ), by up to 0.15 eV. The relaxed Ir(C5Me5) is taken as the triplet in every method.", "ωB97M-V": 1.58, "PBE0-D3(BJ)": 1.6, "r²SCAN-D4": 1.62, "B2GP-PLYP-D3(BJ)": 1.87}, {"member": "e⁻ + Al(C5Me5) → Al⁻ + C5Me5", "ωB97M-V": 3.57, "PBE0-D3(BJ)": 3.23, "r²SCAN-D4": 3.07, "B2GP-PLYP-D3(BJ)": 3.55}, {"member": "e⁻ + Ga(C5Me5) → Ga⁻ + C5Me5", "note": "One determinant may give only part of the spin–orbit lowering of the free Ga⁻, so thresholds that produce it may be too high.", "ωB97M-V": 3.16, "PBE0-D3(BJ)": 2.96, "r²SCAN-D4": 2.86, "B2GP-PLYP-D3(BJ)": 3.37}, {"member": "e⁻ + In(C5Me5) → In⁻ + C5Me5", "note": "One determinant may give only part of the spin–orbit lowering of the free In⁻, so thresholds that produce it may be too high.", "ωB97M-V": 2.59, "PBE0-D3(BJ)": 2.38, "r²SCAN-D4": 2.28, "B2GP-PLYP-D3(BJ)": 2.85}], "agreement": {"margin": 0.05, "all methods": {"on_each_member's_sign": {"agree": 6, "disagree": 0}, "on_each_pair's_order": {"agree": 14, "disagree": 1}}, "PBE0-D3(BJ) against ωB97M-V": {"on_each_member's_sign": {"agree": 6, "disagree": 0}, "on_each_pair's_order": {"agree": 14, "disagree": 1}, "mean_difference": -0.13, "mean_absolute_difference_as_percent_of_the_mean_size": 6.2, "mean_absolute_difference_in_changes_between_members_as_percent_of_their_mean_size": 21.1}, "r²SCAN-D4 against ωB97M-V": {"on_each_member's_sign": {"agree": 6, "disagree": 0}, "on_each_pair's_order": {"agree": 14, "disagree": 1}, "mean_difference": -0.218, "mean_absolute_difference_as_percent_of_the_mean_size": 8.7, "mean_absolute_difference_in_changes_between_members_as_percent_of_their_mean_size": 25.6}, "B2GP-PLYP-D3(BJ) against ωB97M-V": {"on_each_member's_sign": {"agree": 6, "disagree": 0}, "on_each_pair's_order": {"agree": 14, "disagree": 1}, "mean_difference": 0.195, "mean_absolute_difference_as_percent_of_the_mean_size": 7.5, "mean_absolute_difference_in_changes_between_members_as_percent_of_their_mean_size": 18.4}}}]}